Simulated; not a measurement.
{"formula": "Sr3BiO6", "space_group": "P2_1/c", "property": "Bader charges", "method": {"name": "r²SCAN, with Bader's analysis of the density", "program": "our DFT code", "known_error": "In our tests on over 100 crystals, our DFT code's and VASP's mean charges of an element differed by 0.01 e in the median, and by about 0.3 e at most, in perchlorates, where our DFT code's match a calculation with all the electrons."}, "notes": ["Sites are numbered by element in the order of the structure's list, and are given only where an element's atoms differ by 0.05 e or more.", "A Bader charge is not an oxidation state: in a salt it's usually smaller, and in an alloy it also counts how the atoms share the space.", "Our own script averages the atoms' charges, and gives any maximum of the density on a bond between two like atoms of a non-metal or metalloid to those atoms.", "Electrons between the atoms, as in an electride, count as an atom's unless the density has a maximum there.", "The values leave out spin–orbit coupling.", "The remaining notes are on the crystal's structure and ground state.", "r²SCAN can give a metal moments that are too large, or that the real one lacks, and can choose the wrong order."], "caution": "The crystal's structure or ground state is in some doubt; see the notes after the results.", "structure": {"cell": {"a": 6.005, "b": 6.266, "c": 10.407, "beta": 124.75}, "sites": [["Sr", "2a", 0, 0, 0], ["Sr", "4e", 0.2226, 0.0543, 0.7432], ["Bi", "2d", 0.5, 0, 0.5], ["O", "4e", 0.1687, 0.1842, 0.4471], ["O", "4e", 0.2456, 0.7274, 0.4246], ["O", "4e", 0.3955, 0.0614, 0.2728]], "relaxed_in": "r²SCAN", "starting_structure": "a calculated one from the Alexandria database"}, "values": {"mean_charges_e": {"Sr": 1.62, "Bi": 2.59, "O": -1.24}, "charges_of_unlike_sites_e": {"O1": -1.29, "O2": -1.21, "O3": -1.21}, "mean_basin_volumes_Å3": {"Sr": 17.1, "Bi": 12.4, "O": 16.2}}, "ground_state": {"method": "r²SCAN", "program": "our DFT code", "energy_above_hull_meV_per_atom": 81, "magnetic_order": "ferromagnetic", "kind_of_order_is_decided_in_this_method": false}, "notes_on_the_results": {"notes": ["The remaining notes are on the crystal's structure and ground state.", "The magnetic order is undecided, since the lowest states are too close to rank with confidence.", "The crystal's carriers and moments are those of holes in its anions' p bands. A functional without exact exchange spreads such holes too far, and so can a hybrid on the same symmetric structure. A real crystal would probably trap them, on single anions or in bonds between two, and not be a magnetic metal."]}, "run_times": {"this_property": ["Our DFT code, r²SCAN single point with Bader charges (20 atoms, 280 k-points, spin-polarised): 57 s on 16 vCPUs (AMD EPYC)."]}}